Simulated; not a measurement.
{"formula": "TlHPO3", "space_group": "P2_1/c", "property": "Bader charges", "method": {"name": "r²SCAN, with Bader's analysis of the density", "program": "our DFT code", "known_error": "In our tests on over 100 crystals, our DFT code's and VASP's mean charges of an element differed by 0.01 e in the median, and by about 0.3 e at most, in perchlorates, where our DFT code's match a calculation with all the electrons."}, "notes": ["A Bader charge is not an oxidation state: in a salt it's usually smaller, and in an alloy it also counts how the atoms share the space.", "Our own script averages the atoms' charges, and gives any maximum of the density on a bond between two like atoms of a non-metal or metalloid to those atoms.", "The values leave out spin–orbit coupling.", "The remaining notes are on the crystal's structure and ground state.", "The gap in r²SCAN is typically 20 to 30% too narrow, by our tests.", "With spin–orbit coupling a gap in r²SCAN is usually too narrow, so it needn't be nearer the real one than the gap without."], "values": {"mean_charges_e": {"Tl": 0.83, "H": 0.67, "P": 3.02, "O": -1.51}, "mean_basin_volumes_Å3": {"Tl": 31.1, "H": 1.3, "P": 5.6, "O": 17.5}}, "structure": {"cell": {"a": 5.602, "b": 8.443, "c": 7.788, "beta": 95.3}, "sites": [["Tl", "4e", 0.0299, 0.2428, 0.0932], ["H", "4e", 0.4506, 0.6466, 0.693], ["P", "4e", 0.4789, 0.5508, 0.127], ["O", "4e", 0.2184, 0.5407, 0.1604], ["O", "4e", 0.3578, 0.5553, 0.741], ["O", "4e", 0.4075, 0.2146, 0.3706]], "relaxed_in": "r²SCAN", "starting_structure": "a calculated one from the Materials Project"}, "ground_state": {"method": "r²SCAN", "program": "our DFT code", "energy_above_hull_meV_per_atom": 39, "magnetic_order": "none"}, "run_times": {"this_property": ["Our DFT code, r²SCAN single point with Bader charges (24 atoms, 112 k-points): 13 s on 16 vCPUs (AMD EPYC)."]}}